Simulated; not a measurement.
{"formula": "KCu2NbSe4", "space_group": "Ama2", "property": "self-trapping of a carrier as a small polaron", "of": {"carrier": "electron"}, "method": {"name": "r²SCAN+rVV10 supercell at one k-point, searched from several distortions in PBEsol, with the carrier's self-interaction avoided by taking its energy from an orbital of the distorted, neutral cell and its forces from a run with a twentieth of it", "program": "VASP 6.6.1, with our DFT code for the permittivities", "known_error": "In 34 cases in oxides and halides, of which only three were free holes, it agreed with measurement on whether a carrier traps itself."}, "notes": ["A starting distortion around a single atom was calculated for Nb and Cu, and for no other element.", "Only a few of the crystal's bonds and sites were distorted, so a trap elsewhere isn't ruled out.", "The remaining notes are on the crystal's structure and ground state.", "r²SCAN+rVV10 puts Cu's and Ag's filled d levels too high, so such a compound's gap is typically 0.6 to 1.1 eV too narrow, and can close."], "structure": {"cell": {"a": 7.62, "b": 18.814, "c": 5.639}, "sites": [["K", "4b", 0.25, 0.1822, 0], ["Cu", "4a", 0, 0, 0.2634], ["Cu", "4b", 0.25, 0.3929, 0.2453], ["Nb", "4b", 0.25, 0.3895, 0.7454], ["Se", "4b", 0.25, 0.2868, 0.4904], ["Se", "4b", 0.25, 0.4972, 0.4972], ["Se", "8c", 0.0089, 0.1076, 0.4964]], "relaxed_in": "r²SCAN+rVV10", "starting_structure": "a measured one from the Crystallography Open Database"}, "values": {"trapping_energy_eV": 0.0}, "ground_state": {"method": "r²SCAN+rVV10", "program": "our DFT code", "energy_above_hull_meV_per_atom": 0, "magnetic_order": "none"}, "notes_on_the_results": {"notes": ["The supercell has 48 atoms, and its images lie 9.5 Å apart. In that cell, at one mean-value k-point, away from Γ, VASP relaxed three starting distortions with PBEsol, in which none bound the electron, and then the likeliest of them with r²SCAN+rVV10. In r²SCAN+rVV10, at that k-point, the undistorted cell's lowest empty orbital is 67% on Nb, 16% on Se and 15% on Cu, counting only what lies within spheres about the atoms, which would miss much of it if it is s-like.", "No self-trapped electron was found. From the likeliest starting structure it spread too far to count as localised in both functionals, even when the forces that it exerts on the atoms were artificially increased. So the trapping energy is given as 0. A large polaron, wider than the cell, isn't ruled out."]}, "run_times": {"this_property": ["Our DFT code, r²SCAN single point, 2 runs (16 atoms): 21 s (24 k-points) and 43 s (120 k-points) on 4 vCPUs (AMD EPYC).", "Our DFT code, r²SCAN single point with band energies (16 atoms, 24 k-points, bands at 50 k-points): 20 s on 16 vCPUs (AMD EPYC).", "Our DFT code, r²SCAN single point with band energies (16 atoms, 24 k-points, bands at 18 k-points): 38 s on 4 vCPUs (AMD EPYC).", "Our DFT code, r²SCAN DFPT Γ-point phonons, permittivity and Born charges with their ground state (16 atoms, 48 k-points, further k-points of its own for the field's response): 1.9 min on 16 vCPUs (AMD EPYC).", "Our DFT code, r²SCAN DFPT Γ-point phonons with their ground state (16 atoms, 162 k-points): 2.4 min on 16 vCPUs (AMD EPYC).", "pydefect, finite-size charge corrections, 2 runs: 4 s each on 4 vCPUs (AMD EPYC)."]}}